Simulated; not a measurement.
{"formula": "CoGa5", "space_group": "I4/mcm", "property": "surface energy and work function", "of": {"face": "(0 0 1)", "terminations": ["Ga, with 2 Ga at 1.34 Å beneath it as cut", "2 Ga, with Co at 0.97 Å beneath it as cut"]}, "method": {"name": "r²SCAN on a slab", "program": "dft", "known_error": "In our r²SCAN tests, work functions were 0.2 eV too low on average and up to 0.7 (37 faces of 16 crystals), and five elements' mean surface energies within 21% of measurement; compounds' are untested."}, "notes": ["The slab has no spin, so any moment that Co would take up at the face is left out.", "The surface stress is rough: in our test on one face of a metal, it went from 0.8 to 1.9 N/m with the mesh and the thickness.", "The cut breaks 29.6 Ga–Ga (2.68 to 2.76 Å) and 4.9 Co–Ga (2.31 Å) bonds per nm², for the two new faces together.", "The slab's two sides differ, so its energy and stress are their means, and any pair of numbers is in the order of the terminations.", "The slab is bare and stoichiometric. A learned potential (PET-OMat) chose its cut and starting positions, from which r²SCAN relaxed it, with its middle held. A reconstruction may have been missed, and no other thickness was tried.", "The remaining notes are on the crystal's structure and ground state.", "r²SCAN puts the magnetic metals Cr, Fe and Co too low in energy beside many of their compounds, so one that has been made can seem unstable, most of all where that element is among its competing phases."], "structure": {"cell": {"a": 6.363, "c": 9.232}, "sites": [["Co", "4a", 0, 0, 0.25], ["Ga", "4c", 0, 0, 0], ["Ga", "16l", 0.1544, 0.6544, 0.145]], "relaxed_in": "r²SCAN", "starting_structure": "a guess, made by putting other elements into another crystal's structure, and relaxing or resizing it with learned potentials", "slab": {"atoms": 36, "thickness_A": 13.8, "surface_cell": {"a": 6.36, "b": 6.36, "gamma": 90.0}}}, "values": {"mean_surface_energy_J_per_m2": 1.17, "work_function_eV": [4.97, 4.59], "mean_tensile_surface_stress_averaged_over_directions_N_per_m": 2.6, "outer_atoms_move_out_from_slab_middle_A": [{"Ga": 0.15}, {"Ga": 0.01}]}, "ground_state": {"method": "r²SCAN", "program": "dft", "energy_above_hull_meV_per_atom": 17, "magnetic_order": "none"}, "notes_on_the_results": {"notes": ["Another cut of this face gives 1.05 J/m²."]}, "run_times": {"this_property": ["The learned potential PET-OMat, first guess at the structure, which DFT may not use (12 atoms): 5 s on 4 vCPUs (AMD EPYC).", "The learned potential PET-OMat, screening and relaxations of candidate slabs, 3 runs (at most 112 atoms): from 58 s (1 face) to 5.6 min (12 faces) on 16 vCPUs (AMD EPYC), summing to 7.9 min.", "r²SCAN relaxation in a fixed cell, 5 runs (cell with vacuum): from 67 s (36 atoms, 36 k-points, 5 steps) to 5.4 min (48 atoms, 24 k-points, 9 steps) on 16 vCPUs (Intel Xeon), summing to 13 min.", "r²SCAN single point, 10 runs: from 47 s (12 atoms, 1,215 k-points) to 3.2 min (72 atoms, 45 k-points, cell with vacuum) on 16 vCPUs (Intel Xeon), summing to 17 min.", "Together these used 10 vCPU-hours.", "These runs were for 5 cuts of its faces together."]}}